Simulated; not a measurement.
{"fragment": "SiH2I", "formula": "SiH2I", "covered_by": "Si*, 14 in the cell, or 14.4 a nm²", "face": "CsCl-type RuSi(110)", "about": "Part of a network of reactions for the thermal atomic layer deposition of RuSi on itself. The slab was cut from the crystal at rev-vdW-DF2's lattice (a = 2.931 Å), and is 6.3 Å thick, with its lowest 50% of atoms held and Ru and Si outermost. In rev-vdW-DF2 it had the lowest surface energy of 8 endings of 5 low-index faces that aren't polar, each in its smallest cell, at chemical potentials midway between those of the film's equilibria with its two neighbouring solids. In rev-vdW-DF2's tests of this slab with Cl, CO and an adatom, a finer k-mesh than the energies' moved an energy of adsorption by up to 0.03 eV (1.5%), a wider cell (where the site was the same) by 0.02 eV (1.1%), and more held layers by 0.04 eV (2.2%), where the percentages are of those energies' mean size. The film is taken to be this form of the crystal, though it may grow in another, or be amorphous.", "method": "Plane-wave PAW DFT in our DFT code. rev-vdW-DF2 made the structures and vibrations, from starts that learned potentials proposed, and r²SCAN+rVV10, optB88-vdW and RPBE are single points on those structures. optB88-vdW is close kin to rev-vdW-DF2, so their agreement shows little. RPBE has no dispersion, so it binds large fragments too weakly, to the slab and to each other. A star marks what is adsorbed. Energies are electronic, with no zero-point energy unless they say so. PET-MAD ran with D3 dispersion. The slab is Ru32Si32, with its lowest 32 atoms held, in a cell of 0.97 nm² by 25 Å, with a dipole correction. Its k-mesh is 2×2 shifted for structures and 3×3 for energies, which are extrapolated from a Gaussian smearing of 0.2 eV. Each energy had a search for lower electronic states. rev-vdW-DF2's also tested for a magnet, and the other methods have spin only where it found one. In a bond or a structure the slab's atoms are marked (s) and the layer's (l), and z is from the slab's highest atom under the layer alone. Atoms count as bonded within 1.22 times the sum of their covalent radii plus 0.1 Å, and hollows of different stacking aren't told apart. Wavenumbers are with the slab held still, so by the reduced mass the stretch of a bond to one of its atoms is too low, by up to about half where that atom is much the lighter. The layer is held still too, so the stretch of a heavy atom's bond to one of its light atoms can be several times too low. The layer serves as the surface. Its atoms stay near their places in the lowest arrangement found in which all touch the slab, and none of the slab's moves by over about 1.8 Å. Each energy is taken against that layer alone. Whatever the equation names is added to the whole layer. Whether such a layer would form, or last at a process's temperature, isn't tested here.", "the_layer_alone_in_rev-vdW-DF2": {"copies_by_their_bonds": {"Si to 1 Ru and 1 Si": 10, "Si to 2 Ru and 1 Si": 4}, "contacts_of_bonding_length_between_copies": {"Si–Si": 22}}, "known_errors": ["Against 9 binding energies of H, O and small molecules on Ru, Rh and Ir, derived from measurements, the mean absolute error was 0.33 eV (29% of the mean size) in rev-vdW-DF2, 0.49 (43%) in r²SCAN+rVV10, 0.33 (29%) in optB88-vdW and 0.29 (25%) in RPBE. In rev-vdW-DF2, all of them were too strong. RPBE's error is mostly that of NH₃ and two alkanes, which it binds too weakly or not at all. In rev-vdW-DF2, 7 differences between them of over 0.2 eV (0.61 on average) were 25% off, and 100% had the right sign. So rev-vdW-DF2 missed our pass mark (0.2 eV and 25%, with differences under 50% off and 85% right in sign). Trends between faces are barely tested. No measured case had a halogen, a precursor or a large ligand, or was on Mo or a compound.", "That check is of clean faces. Among spectators only two values were checked, water's binding among O on Ru and CO's barrier to burning among O on Rh (with 0.44 of a layer, against the measured 0.5), and the mean absolute error was 0.18 eV (20% of the mean size) in rev-vdW-DF2, 0.33 (37%) in r²SCAN+rVV10, 0.18 (21%) in optB88-vdW and 0.27 (30%) in RPBE. These are too few for a pass.", "A lower arrangement may exist. A fragment that is no step's reactant has seldom had such a start.", "Of 161 random states and tops on covered faces, a search twice as long from another seed found one lower by over 0.1 eV for 29 (18%), by 1.12 eV at most, and only a higher one for 25. It found one for 1 of the 2 that had none.", "In 14 random cases with no spin in the narrower cells, VASP's r²SCAN+rVV10 gave the saddles' heights over their two ends within 0.008 eV of this program's on average (1.0% of their mean size), and 0.04 eV at worst."], "search": "The learned potential PET-MAD relaxed 40 starts, and then 16 changes to the lowest. Another learned potential relaxed the lowest again, with more starts. DFT relaxed 5 of the proposed structures.", "reaction": "SiH4(g) + HI(g) → SiH2I* + 1.5 H2(g)", "its_energy_eV": {"covered": {"rev-vdW-DF2": -1.28, "r²SCAN+rVV10": -1.26, "optB88-vdW": -1.45, "RPBE": -0.69, "range": "0.76 eV, 65% of their mean size (0.19 eV without RPBE)", "signs": "agree"}, "clean": {"rev-vdW-DF2": -2.31, "r²SCAN+rVV10": -2.42, "optB88-vdW": -2.26, "RPBE": -1.42}}, "rise_from_the_clean_face_eV": {"rev-vdW-DF2": 1.02, "r²SCAN+rVV10": 1.16, "optB88-vdW": 0.81, "RPBE": 0.73, "range": "0.43 eV, 46% of their mean size (0.35 eV without RPBE)", "signs": "agree"}, "in_rev-vdW-DF2": {"bonded": "Si to 1 Si", "bonded_on_the_clean_face": "Si to 1 Ru; I to 1 Ru", "bonds_to_the_slab_Å": {"Si1–Si(l)": [2.35]}, "own_bonds_Å": {"Si1–H2": 1.5, "Si1–H3": 1.5, "Si1–I4": 2.49}, "bader_charge_e": -0.14, "bader_charges_e": {"Si1": 1.65, "H2": -0.63, "H3": -0.63, "I4": -0.52}, "work_function_eV": {"the_layer_alone": 4.31, "with_it": 4.61}, "wavenumbers_cm-1": "9 27 57 66 267 334 417 597 691 889 2116 2137", "structure_Å": "Si1 0.00 0.00 5.14; H2 1.34 0.50 5.57; H3 -0.37 -1.20 5.96; I4 -1.65 1.77 5.75; Si(l) -0.16 -0.36 2.82"}, "doubts": ["Some of these results are doubtful; see the notes after them."], "notes_on_the_results": {"doubts": ["SiH2I* moves an atom of the slab or the layer by 0.76 Å, so it doesn't simply lie on the face as that was cut."]}, "run_times": ["a search for a fragment's layers with the learned potential PET-MAD (84 atoms): 1,604 s on 16 vCPUs (AMD EPYC).", "anneals by molecular dynamics, and relaxations with a learned potential, and not DFT (78 atoms): 102 s on one shared H100.", "relaxations with a learned potential, and not DFT, 2 runs (78 to 82 atoms): 2 to 5 s each on one shared H100.", "rev-vdW-DF2 relaxation of a slab in our DFT code, 10 runs (78 to 82 atoms): 53 to 367 s each on 16 vCPUs (AMD EPYC, Intel Xeon).", "rev-vdW-DF2 single point on a slab in our DFT code, with a search for lower electronic states, 4 runs (78 to 82 atoms): 32 to 278 s each on 16 vCPUs (AMD EPYC, Intel Xeon).", "a search for a fragment's poses with the learned potential PET-MAD (82 atoms): 133 s on 16 vCPUs (AMD EPYC).", "r²SCAN+rVV10 single point on a slab in our DFT code, with a search for lower electronic states, 2 runs (78 to 82 atoms): 90 to 114 s each on 16 vCPUs (AMD EPYC).", "optB88-vdW single point on a slab in our DFT code, with a search for lower electronic states, 2 runs (78 to 82 atoms): 37 to 91 s each on 16 vCPUs (AMD EPYC, Intel Xeon).", "RPBE single point on a slab in our DFT code, with a search for lower electronic states, 2 runs (78 to 82 atoms): 26 to 35 s each on 16 vCPUs (AMD EPYC).", "rev-vdW-DF2 force constants of an adsorbate by finite differences in our DFT code (82 atoms): 200 s on 16 vCPUs (AMD EPYC)."]}